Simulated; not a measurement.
{"formula": "Ba3YTe4", "space_group": "Cmmm", "property": "optical response and colour of a metal", "method": {"name": "r²SCAN+rVV10", "program": "dft", "known_error": "In our tests on 21 metals, its reflectance near 633 nm missed the measured one by 4 percentage points in the median, but by 19 to 28 in copper, TiN and AuAl₂, and in an earlier test by 38 in VN."}, "notes": ["The spectrum is that of independent particles, without local fields or spin–orbit coupling. The free electrons' damping isn't calculated, but taken as 0.1 eV. The transitions between bands are smeared by 0.1 eV, and their lifetimes, which would smooth peaks and dips, are left out.", "A reflectance is a flat surface's at normal incidence, and the colour is that of its mirror reflection in daylight. They and ε are means over polarisations. The film is free-standing and has that mean ε, and the sunlight is AM1.5G. The sphere is far smaller than the wavelength, and a value for a range is a mean over photon energy.", "The lowest plasmon is taken as the first energy at which ε₁ rises through zero with an ε₂ under 2, or under 5 if that zero is sharp. The strongest peak of energy loss can lie far higher."], "values": {"unscreened_plasma_energy_of_free_electrons_eV": 2.82, "least_unscreened_plasma_energy_over_polarisations_eV": 2.71, "polarisation_of_plasmon_and_onset": "none, as they are those of the mean ε", "lowest_plasmon_eV": 1.15, "interband_onset_eV": 0.54, "width_of_clear_window_above_plasmon_eV": 1.53, "reflectance_percent": {"450 nm": 25, "550 nm": 17, "633 nm": 14, "650 nm": 13}, "permittivity_at_633_nm": {"ε1": 4.7, "ε2": 0.38}, "interband_ε2": {"0.5 eV": 0.56, "0.75 eV": 1.5, "1 eV": 0.69, "1.25 eV": 0.5, "1.5 eV": 0.57, "2 eV": 0.27, "3 eV": 3.9, "5 eV": 7.3}, "colour_CIELAB": {"L*": 48, "a*": 0, "b*": -14, "C*": 14}, "sunlight_absorbed_by_an_opaque_piece_percent": 75, "daylight_through_a_10_nm_film_percent": 90, "width_of_hyperbolic_range_eV": 0.0, "absorption_of_a_small_sphere_in_water_um2_per_um3": {"400 to 700 nm": 2.5, "700 to 1350 nm": 11}, "mean_interband_ε2_from_800_to_2500_nm": 0.89}, "structure": {"cell": {"a": 9.643, "b": 13.522, "c": 4.742}, "sites": [["Ba", "2a", 0, 0, 0], ["Ba", "4f", 0.25, 0.25, 0.5], ["Y", "2b", 0.5, 0, 0], ["Te", "4h", 0.276, 0, 0.5], ["Te", "4i", 0, 0.2654, 0]], "relaxed_in": "r²SCAN+rVV10", "starting_structure": "a calculated one from the Alexandria database"}, "ground_state": {"method": "r²SCAN+rVV10", "program": "dft", "energy_above_hull_meV_per_atom": 52, "magnetic_order": "none"}, "notes_on_the_results": {"notes": ["The free electrons' plasma energy is 2.82 eV (2.8 along a, 2.7 along b and 2.9 along c). With the transitions between bands, the lowest plasmon lies at 1.15 eV, where the mean ε₁ rises through zero and ε₂, with the free electrons' part, is 1.1. By axis, the lowest plasmons are: 1.14 eV along a, 1.14 eV along b and 1.16 eV along c.", "Up to 8 eV, the mean ε₂ of the transitions between bands has local peaks of 1.9 at 0.7 eV, 8.1 at 5.2 eV and 7.7 at 6.2 eV. It first reaches 1 at 0.54 eV. It stays under 1 from the plasmon up to 2.67 eV, which is a clear window of 1.53 eV.", "At 633 nm, depending on the polarisation, it reflects 13% along a, 15% along b and 13% along c, a contrast of 2 points.", "Between 0.5 and 5 eV, a small sphere of it in water absorbs with its most prominent peak at 0.94 eV, where its cross-section for each volume is 56 μm² per μm³ and ε is −3.4 + 1.3i for the polarisation that absorbs most. The sphere's plasmon needs ε₁ near −3.5 and a small ε₂.", "From 6.42 eV to 6.62 eV, ε₁ is negative for one polarisation and positive for another. But to count as hyperbolic it has to be larger in size than ε₂ in both, and no such range is 0.05 eV wide. Within that stretch it comes nearest at 6.51 eV, where ε is −0.08 + 7.5i along a, −0.54 + 7.5i along b and 0.47 + 6.8i along c."]}, "run_times": {"this_property": ["r²SCAN+rVV10 single point with independent-particle optics (8 atoms, 224 k-points, 112-point k-mesh for the optics, 156 bands, k·p interpolation between the k-points): 68 s on 4 vCPUs (AMD EPYC)."]}}